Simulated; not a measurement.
{"material": "amorphous Sb₂₅Se₅₄Te₂₁", "nominal_atomic_percent": {"Sb": 25.0, "Se": 54.0, "Te": 21.0}, "how_its_cells_were_made": "A learned potential (a NEP) cooled 6 melts of about 100 atoms (starting temperature 1200 K) at 0.7 K/ps, under 0.3 GPa, and another, PET-MAD, annealed them. VASP, in r²SCAN+rVV10 without spin, then relaxed each glass's atoms and volume at 0 K. The melts were cooled under a load, which was chosen to bring six trial glasses near their measured densities. So fast a quench leaves more disorder than a real glass has, and the composition may really crystallise or unmix.", "cells": 6, "density": {"method": "The volume that VASP's r²SCAN+rVV10 gave after the learned potential's quench.", "known_error": "It was about 4% under the measured density in 32 chalcogenide glasses and films.", "g_per_cm3": 5.28}, "thermal_conductivity": {"method": "Calculated by the harmonic theory of Allen and Feldman, in r²SCAN+rVV10 without spin, by our plane-wave PAW DFT code. That relaxed each cell's atoms again at its volume, to 0.003 eV/Å, and found its force constants by perturbation theory, at 300 eV and Γ. They were interpolated to 4×4×4 wavevectors, with the long-ranged forces of the Born charges. Those forces are left out in cells 2, 3, 5 and 6, where the filled and empty levels at that k-point, which may be a defect's, lie within 0.5 eV, and the levels there are smeared by 0.05 eV. A mode's diffusivity sums its couplings to the others by the heat flux, and we gave that sum's delta function a Gaussian's standard deviation of 0.29 to 0.32 meV, which is four spacings of the lower half of the modes. The modes have Bose–Einstein statistics, and the structure is frozen at every temperature. Anharmonicity, the long free paths of sound waves, any electrons' heat and a film's interfaces are left out.", "known_error": "It usually reads low, and it failed its check on changes. For about 35 chalcogenide glasses and films at room temperature, it gave a median of about 0.75 of the measured value, and 0.6 to 1.15 for eight in ten. Most bulk selenides read about 0.7, as did Ge₂Sb₂Te₅, the best-measured film, while one laboratory's films and two Te-rich glasses mostly read high. It followed the changes among bulk Ge–Ga–Se glasses, but among like tellurides it did worse than assuming none. Other temperatures are unchecked, and many such glasses soften or crystallise below 600 K.", "numerical_tests": "In tests on about ten chalcogenide cells, another k-point moved the value at 300 K by up to 4%, and the recommended 500 eV by about 1% at most. Leaving out the Born charges' forces lowered it by 2 to 6%. VASP's force constants, with our own sum, gave 7% more in one cell. Twice the atoms moved GeSe₂'s by −1 ± 3%.", "cautions": ["Some of these results are doubtful; see the notes after them."], "at_300_k_w_per_m_k": 0.17, "its_standard_error_over_the_cells": 0.006, "by_cell_at_300_k_w_per_m_k": {"1": 0.174, "2": 0.196, "3": 0.166, "4": 0.161, "5": 0.163, "6": 0.159}, "thermal_diffusivity_at_300_k_mm2_per_s": 0.133, "by_temperature_w_per_m_k": {"100 K": 0.156, "150 K": 0.164, "200 K": 0.167, "250 K": 0.169, "300 K": 0.17, "400 K": 0.171, "500 K": 0.171, "600 K": 0.172}, "notes_on_the_results": {"cautions": ["In cells 1, 2, 3, 5 and 6, some interpolated modes away from Γ are imaginary, and are left out.", "In cell 2, halving or doubling the Gaussian changes the value at 300 K by 15%.", "In cell 2, halving or doubling the Gaussian changes the value at 100 K by 16%."]}}, "minimum_thermal_conductivity": {"method": "Cahill and Pohl's formula, for comparison, with the speeds of sound from Voigt's averages of VASP's r²SCAN+rVV10 elastic constants. For those a learned potential proposed how the ions follow a strain.", "known_error": "It reads high. For about 35 chalcogenides, the value at 300 K was a median 1.3 times the measured one, and 1.1 to 2.1 for eight in ten. Such cells' Young's moduli average about 14% under the measured ones, so the speeds are probably a little low.", "longitudinal_and_transverse_speeds_km_per_s": [2.22, 1.19], "at_300_k_w_per_m_k": 0.25, "at_high_temperature_w_per_m_k": 0.26}, "thermodynamics": {"method": "Our harmonic sums over the same r²SCAN+rVV10 modes of our DFT code, at constant volume.", "known_error": "They weren't checked against measurements. They leave out anharmonicity, expansion, the glass transition and the configurational entropy.", "heat_capacity_j_per_g_k": {"100 K": 0.197, "150 K": 0.222, "200 K": 0.233, "250 K": 0.239, "300 K": 0.242, "400 K": 0.245, "500 K": 0.247, "600 K": 0.248}, "vibrational_entropy_at_300_k_j_per_k_and_mole_of_atoms": 46.6, "zero_point_energy_mev_per_atom": 20.5}, "vibrations": {"method": "Our sums over the same harmonic r²SCAN+rVV10 modes and Allen–Feldman diffusivities of our DFT code, with the cells pooled. A participation ratio is 1 where all atoms share a mode's energy equally.", "known_error": "They weren't checked against measurements. In four cells of various glasses, VASP's wavenumbers agreed within about 5 cm⁻¹ (root mean square). So small a cell describes the lowest band poorly, and overstates a localised mode's participation ratio.", "columns": ["per cent of the modes", "their mean diffusivity in mm²/s", "per cent of the conductivity at 300 K", "their mean participation ratio at Γ", "per cent of the infrared intensity at Γ, by the Born charges of cells 1 and 4"], "by_wavenumber_per_cm": {"0 to 20": [3.1, 0.61, 14.7, 0.42, 0.8], "20 to 40": [10.9, 0.279, 23.6, 0.49, 3.4], "40 to 60": [13.8, 0.195, 20.8, 0.48, 5.9], "60 to 80": [13.8, 0.144, 15.2, 0.45, 8.4], "80 to 100": [12.0, 0.113, 10.3, 0.4, 11.8], "100 to 120": [7.9, 0.073, 4.3, 0.28, 10.9], "120 to 140": [4.8, 0.041, 1.5, 0.12, 7.0], "140 to 160": [4.8, 0.04, 1.4, 0.13, 10.2], "160 to 180": [6.7, 0.05, 2.5, 0.17, 15.5], "180 to 200": [8.5, 0.049, 3.0, 0.21, 14.4], "200 to 220": [9.3, 0.036, 2.4, 0.19, 8.6], "220 to 240": [3.7, 0.013, 0.3, 0.08, 2.8], "240 to 260": [0.5, 0.0, 0.0, 0.02, 0.0], "260 to 280": [0.2, 0.0, 0.0, 0.02, 0.3]}}, "run_times": ["r²SCAN+rVV10 relaxation, perturbation theory with a field and Allen–Feldman sums in our DFT code, 2 runs (96 to 104 atoms): 1,116 to 2,841 s each on 16 vCPUs (AMD EPYC).", "r²SCAN+rVV10 relaxation, perturbation theory and Allen–Feldman sums in our DFT code, 4 runs (96 to 104 atoms): 901 to 3,167 s each on 16 vCPUs (AMD EPYC)."]}